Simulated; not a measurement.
{"formula": "Ac2PuH8", "space_group": "Immm", "property": "electric field gradients and quadrupole couplings", "method": {"name": "r²SCAN", "program": "dft", "known_error": "In our tests on 74 crystals, none a known magnet or with a U, 83 quadrupole couplings lay typically 10% from the measured ones, but small ones can be far off, and in four salts with nearly degenerate d orbitals Fe's Mössbauer splittings were mostly 1.6 to 3 times too large."}, "notes": ["The gradients are for atoms at rest. Vzz is the tensor's principal value of largest size. A coupling is the size of eQVzz/h, for the isotope's tabulated quadrupole moment Q (Stone, IAEA, INDC(NDS)-0833, 2021). A site's number counts its element's sites in the structure's order.", "Spin–orbit coupling is left out, which can move the gradients at and beside Pu. In our tests it moved some heavy elements' by next to nothing, and Bi's in Bi₂Se₃ by over half.", "We haven't compared a gradient at Ac with measurement, so the known error doesn't cover it.", "The gradients are those of the magnetic state, whose order, uneven filling of the orbitals or slight distortion can give a site a gradient or an asymmetry that the structure's symmetry forbids. Where it makes a site's atoms differ, the largest is given. An NQR line leaves out the hyperfine field of that order, which would split it.", "Our tests had no ²H.", "The remaining notes are on the crystal's structure and ground state.", "A partly filled 5f shell has several states in r²SCAN, and a calculation can end in one that is up to 0.1 eV per atom above the lowest, with another gap and another ranking of the magnetic orders.", "r²SCAN puts the filled 5f levels of plutonium too high and the empty ones too low, so the real gap may be much wider than r²SCAN's.", "With spin–orbit coupling a gap in r²SCAN is usually too narrow, so it needn't be nearer the real one than the gap without.", "r²SCAN can choose the wrong magnetic order, or give one to a crystal that really has none."], "caution": "The crystal's structure or ground state is in some doubt; see the notes after the results.", "values": {"sites": {"Ac": {"Vzz_1e21_V_per_m2": -5.65, "asymmetry": 0.15}, "Pu": {"Vzz_1e21_V_per_m2": null}, "H1": {"Vzz_1e21_V_per_m2": 0.067, "asymmetry": 0.19, "Vzz_axis": "along c", "isotope": "2H", "quadrupole_coupling_size_MHz": 0.0046, "highest_NQR_line_MHz": 0.0037}, "H2": {"Vzz_1e21_V_per_m2": 0.112, "asymmetry": 0.35, "Vzz_axis": "along b", "isotope": "2H", "quadrupole_coupling_size_MHz": 0.0077, "highest_NQR_line_MHz": 0.0065}, "H3": {"Vzz_1e21_V_per_m2": -0.154, "asymmetry": 0.54, "Vzz_axis": "at 84° to its shortest bond (to Pu)", "isotope": "2H", "quadrupole_coupling_size_MHz": 0.011, "highest_NQR_line_MHz": 0.009}}}, "structure": {"cell": {"a": 4.079, "b": 5.623, "c": 12.129}, "sites": [["Ac", "4i", 0, 0, 0.3294], ["Pu", "2a", 0, 0, 0], ["H", "4h", 0, 0.2561, 0.5], ["H", "4j", 0.5, 0, 0.1733], ["H", "8l", 0, 0.2523, 0.1515]], "relaxed_in": "r²SCAN", "starting_structure": "a calculated one from the Alexandria database"}, "ground_state": {"method": "r²SCAN", "program": "dft", "energy_above_hull_meV_per_atom": 37, "magnetic_order": "antiferromagnetic"}, "notes_on_the_results": {"notes": ["In 10²¹ V/m², Vzz comes out as +18.1 (asymmetry 0.06) at Pu. That isn't given as a value, since the f shell may be partly filled, and this calculation can't be relied on for which of its orbitals are filled.", "The remaining notes are on the crystal's structure and ground state.", "The ground state's moments on plutonium are the spins alone, without the orbital moments that spin–orbit coupling brings. The real moments on plutonium, and their order, may be quite different, or they may vanish."]}, "run_times": {"this_property": ["r²SCAN single point with electric field gradients (22 atoms, 144 k-points, spin-polarised): 10 s on 16 vCPUs (AMD EPYC)."]}}